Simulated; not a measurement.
{"formula": "FePd5Cu2", "space_group": "Fmm2", "property": "relaxed structure and formation energy", "method": {"name": "r²SCAN", "program": "dft", "known_error": "On magnetic metals in our tests, it missed measured formation enthalpies by 0.08 eV per atom and volumes by 2% on average. Its competing phases and elements may have used any of our builds. Put on one zero, their energies agreed within 0.13 meV per atom in nine of ten, but about one magnetic run in fifty ended in another state."}, "notes": ["The hull is built from a list of measured and predicted phases of these elements, in the same method. Most of those were relaxed by a learned potential and then loosely by DFT, which in a few left the potential's cell as it was.", "In our tests the cohesive energies of 22 transition metals missed by 0.4 eV per atom on average, and a compound carries its elements' errors in proportion.", "The states at the Fermi level are averaged over about 0.1 eV.", "A label such as Pd1 counts that element's sites, in the structure's order.", "The formation energy is relative to ferromagnetic bcc Fe, fcc Pd (ferromagnetic in r²SCAN, unlike the real metal; the moments lower that metal by about 10 meV per Pd atom) and fcc Cu.", "Our list of phases has no other structure of this formula, so none was compared.", "r²SCAN puts the magnetic metals Cr, Fe and Co too low in energy beside many of their compounds, so one that has been made can seem unstable, most of all where that element is among its competing phases. In our tests, the formation energies of CoSb, Co₂P, Zr₂Co, HfCo₂, FeGe, FeSi and Cr₃Si lay about 0.1 to 0.2 eV per atom above measured ones, but those of Pt's alloys with Cr or Fe (CrPt₃, FePt, FePt₃ and Fe₃Pt) lay about as far below.", "r²SCAN can give a metal moments that are too large, or that the real one lacks, and can choose the wrong order."], "values": {"formation_energy_eV_per_atom": -0.087, "energy_above_hull_meV_per_atom": 66, "cohesive_energy_eV_per_atom": 4.21, "band_gap_eV": 0.0, "states_at_fermi_level_per_eV_per_atom": 0.55, "unenhanced_sommerfeld_coefficient_mJ_per_K2_per_mol_of_atoms": 1.29, "density_g_per_cm3": 10.66, "volume_Å3_per_atom": 13.92, "magnetic_order": "ferromagnetic", "kind_of_order_is_decided_in_this_method": true, "net_moment_μB_per_formula_unit": 4.42, "dimensions_of_bonding": 3, "is_polar": true, "nearest_neighbours_Å": {"Pd–Pd": 2.63, "Fe–Pd": 2.65, "Pd–Cu": 2.65}, "neighbours": {"Fe": "10 Pd at 2.65 to 2.77 Å and 2 Cu at 2.78 Å [anticuboctahedron]", "Pd1": "8 Pd (2 at 2.63, 4 at 2.67 and 2 at 2.70 Å), 2 Fe at 2.77 Å and 2 Cu at 2.77 Å [anticuboctahedron]", "Pd2": "4 Cu (2 at 2.65 and 2 at 2.68 Å), 2 Fe at 2.67 Å and 6 Pd (2 at 2.67, 2 at 2.77 and 2 at 2.81 Å) [anticuboctahedron]", "Pd3": "6 Pd at 2.63 to 2.81 Å, 2 Fe at 2.65 and 2.68 Å and 4 Cu (2 at 2.66 and 2 at 2.67 Å) [anticuboctahedron]", "Cu": "9 Pd at 2.65 to 2.77 Å, 2 Cu at 2.77 Å and 1 Fe at 2.78 Å [anticuboctahedron]"}, "lowest_mixture_of_other_formulas": [{"formula": "FePd6Cu2", "space_group": "Fmmm", "share_of_atoms": 0.375, "formation_energy_eV_per_atom": -0.145, "structure_is_by_analogy": true}, {"formula": "FePd4Cu", "space_group": "Cmmm", "share_of_atoms": 0.375, "formation_energy_eV_per_atom": -0.16, "structure_is_by_analogy": true}, {"formula": "FePd6Cu5", "space_group": "Cmmm", "share_of_atoms": 0.25, "formation_energy_eV_per_atom": -0.155, "structure_is_from": "Alexandria"}], "energy_above_that_mixture_meV_per_atom": 66}, "structure": {"cell": {"a": 5.543, "b": 8.827, "c": 9.107}, "sites": [["Fe", "4a", 0, 0, 0], ["Pd", "4a", 0, 0, 0.4983], ["Pd", "8b", 0.25, 0.25, 0.0618], ["Pd", "8d", 0.2498, 0, 0.7524], ["Cu", "8c", 0, 0.25, 0.3138]], "relaxed_in": "r²SCAN", "before_relaxation": {"source": "a calculated one from the Alexandria database", "space_group": "Cm", "cell": {"a": 5.974, "b": 8.794, "c": 5.317, "beta": 124.15}, "sites": [["Fe", "2a", 0, 0, 0], ["Pd", "2a", 0.0479, 0, 0.5317], ["Pd", "2a", 0.5174, 0, 0.4745], ["Pd", "2a", 0.5653, 0, 0.0029], ["Pd", "4b", 0.2889, 0.2357, 0.0156], ["Cu", "4b", 0.2898, 0.2505, 0.5164]]}}, "notes_on_the_results": {"notes": ["DFT reaches this structure both by itself and after a learned potential has taken the relaxation's first steps. No distortion of lower symmetry was looked for, except any that an order of spins or orbitals brings, so the crystal may be unstable against one.", "The crystal's relaxation began in space group Cm with 8 atoms in the primitive cell, and ended within 0.03 Å of the higher symmetry of space group Fmm2."]}, "run_times": {"relaxation_and_ground_state": ["The learned potential PET-OMat, first guess at the structure, which DFT may not use (8 atoms): 9 s on 4 vCPUs (Intel Xeon).", "r²SCAN single point, 6 runs (8 atoms): from 20 s (256 k-points, spin-polarised, light settings) to 35 s (336 k-points, spin-polarised, light settings) on 4 vCPUs, summing to 2.5 min.", "r²SCAN single point, 12 runs (spin-polarised): from 11 s (8 atoms, 392 k-points, light settings) to 1.8 min (16 atoms, 384 k-points) on 16 vCPUs (AMD EPYC), summing to 7.3 min.", "r²SCAN relaxation, 15 runs (spin-polarised): from 15 s (8 atoms, 5×5×5 k-mesh, 4 steps) to 2.5 min (32 atoms, 98 k-points, 5 steps) on 16 vCPUs, summing to 18 min.", "r²SCAN single point with band energies (8 atoms, 768 k-points, bands at 528 k-points, spin-polarised): 65 s on 16 vCPUs (AMD EPYC).", "Together these used 7.3 vCPU-hours."]}}